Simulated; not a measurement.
{"formula": "ReBr3", "space_group": "R-3m", "property": "relaxed structure and formation energy", "method": {"name": "r²SCAN+rVV10", "program": "our DFT code", "known_error": "On layered crystals in our tests, it missed measured formation enthalpies by 0.08 eV per atom and volumes by 1.9% on average. Its competing phases and elements may have used one too. Put on one zero, their energies agreed within 0.13 meV per atom in nine of ten, but about one magnetic run in fifty ended in another state."}, "notes": ["A learned potential took the relaxation's first steps, and DFT finished it. No distortion of lower symmetry was looked for, except any that an order of spins or orbitals brings, so the crystal may be unstable against one.", "The values with spin–orbit coupling rest on a further run, with no atom moved. All the others leave it out. In our tests on six compounds, our DFT code and VASP differed by 0.01 eV per atom on average in the coupling's effect on the formation energy.", "The hull is built from a list of measured and predicted phases of these elements, in the same method. Most of those were relaxed by a learned potential and then loosely by DFT, which in a few left the potential's cell as it was.", "In our tests the cohesive energies of 22 transition metals missed by 0.4 eV per atom on average, and a compound carries its elements' errors in proportion.", "A label such as Br1 counts that element's sites, in the structure's order.", "The formation energy is relative to hcp Re and solid Br₂."], "caution": "Some of these results are doubtful; see the notes after them.", "structure": {"cell": {"a": 10.658, "c": 21.831}, "sites": [["Re", "18h", 0.076, 0.924, 0.2756], ["Br", "18h", 0.1068, 0.8932, 0.1682], ["Br", "18h", 0.1062, 0.8938, 0.3885], ["Br", "18h", 0.1594, 0.8406, 0.7221]], "relaxed_in": "r²SCAN+rVV10", "before_relaxation": {"source": "a calculated one from the Materials Cloud three-dimensional crystals database, as copied in the data set Massive Atomic Diversity", "space_group": "R-3m", "cell": {"a": 10.53, "c": 22.653}, "sites": [["Re", "18h", 0.0773, 0.9227, 0.2772], ["Br", "18h", 0.106, 0.894, 0.1739], ["Br", "18h", 0.1058, 0.8942, 0.386], ["Br", "18h", 0.1606, 0.8394, 0.7211]]}}, "values": {"formation_energy_eV_per_atom": -0.439, "energy_above_hull_meV_per_atom": 0, "cohesive_energy_eV_per_atom": 3.55, "band_gap_eV": 1.0, "gap_is_direct": false, "least_direct_gap_eV": 1.02, "density_g_per_cm3": 5.93, "volume_Å3_per_atom": 29.83, "magnetic_order": "none", "formation_energy_with_spin_orbit_eV_per_atom": -0.421, "band_gap_with_spin_orbit_eV": 0.99, "least_direct_gap_with_spin_orbit_eV": 0.99, "dimensions_of_bonding": 2, "is_polar": false, "nearest_neighbours_Å": {"Re–Br": 2.41}, "neighbours": {"Re": "5 Br at 2.41 to 2.79 Å and 2 Re at 2.43 Å", "Br1": "1 Re at 2.41 Å", "Br2": "2 Re at 2.53 and 2.79 Å (104° apart)", "Br3": "2 Re at 2.55 Å (57° apart)"}, "lowest_mixture_of_other_formulas": [{"formula": "ReBr4", "space_group": "P2/c", "share_of_atoms": 0.938, "formation_energy_eV_per_atom": -0.393, "structure_is_by_analogy": true}, {"formula": "Re", "share_of_atoms": 0.062}], "energy_above_that_mixture_meV_per_atom": -70}, "measured": ["Measured on ReBr3 (phase not stated): cohesive energy 3.33 eV per atom (heats of formation).", "Measured on ReBr3 (monoclinic): density 6.1 g/cm³ (298 K).", "Measured on ReBr3 (phase not stated): formation enthalpy -167 kJ/mol, or -0.4327 eV/atom (298 K).", "Measured on ReBr3 (phase not stated): formation enthalpy -167 kJ/mol (298 K)."], "notes_on_the_results": {"notes": ["Through its 5 Br, Re shares an edge with 1 Re, and corners with 2 Re (Re–Br–Re 57°).", "The strongest bonds, judged by their lengths, form layers, and the shortest contact between those is Br–Br at 3.73 Å.", "Another structure of this formula, one built by analogy with a form of ReI₃, in space group P2_1/m, lies 1 meV per atom above the crystal, which counts as a tie, and has nearly the same volume.", "No lower state came from starting with parallel or opposed spins.", "The band gap is indirect, from a point near k = (0.33, 0.33, 0) to the zone-boundary point k = (0, 0, 1.5). The least direct gap lies at the zone-boundary point k = (0, 0.5, 1). Here k is in the reciprocal axes of the conventional cell.", "At its size, the gap in r²SCAN+rVV10 is typically 20 to 40% too narrow, by our tests, and can be under half the real one."]}, "run_times": {"relaxation_and_ground_state": ["The learned potential PET-MAD, first guess at the structure, which DFT may not use (24 atoms): 15 s on 4 vCPUs (AMD EPYC).", "Our DFT code, r²SCAN+rVV10 single point, 2 runs (24 atoms, 3×3×3 k-mesh, spin-polarised): 14 s and 22 s (light settings) on 16 vCPUs (AMD EPYC).", "Our DFT code, r²SCAN+rVV10 single point, 2 runs (24 atoms): 12 s (3×3×3 k-mesh, light settings) and 15 s (2×2×2 k-mesh) on 4 vCPUs (AMD EPYC).", "Our DFT code, r²SCAN+rVV10 relaxation, 2 runs (24 atoms): 15 s (3×3×3 k-mesh, 7 steps) and 15 s (4×4×4 k-mesh, 2 steps) on 16 vCPUs (AMD EPYC).", "Our DFT code, r²SCAN+rVV10 single point with band energies, 2 runs (24 atoms, 3×3×3 k-mesh): 9 s (bands at 20 k-points) and 10 s (bands at 25 k-points) on 16 vCPUs (AMD EPYC).", "Our DFT code, r²SCAN+rVV10+SOC single point with band energies (24 atoms, 2×2×2 k-mesh, bands at 10 k-points): 18 s on 16 vCPUs (AMD EPYC).", "Together these used 30 vCPU-minutes."]}}